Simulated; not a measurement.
{"formula": "BiAs3S6", "space_group": "P2_1/m", "property": "Seebeck coefficient against doping and temperature", "of": {"carriers": "electrons"}, "method": {"name": "Boltzmann equation at a constant relaxation time, on HSE06's bands with spin–orbit coupling, as our own script fitted them to its levels and r²SCAN's", "program": "The DFT code and BoltzTraP2 26.3.1", "known_error": "In our tests on 16 doped crystals with gaps under 1 eV in r²SCAN, it missed 66 measured coefficients by 20 μV/K in the median, and nine in ten by under 70. Our checks add no k-points between the lines that a note describes, so a value can occasionally be off by several times what they show, above all where many bands cross near an edge, as in a supercell."}, "notes": ["Each mass is that of one parabolic band with as many electrons and the same conductivity or Seebeck coefficient.", "While one sign of carrier conducts, the coefficient depends on how the relaxation time changes with energy, and not on its length. The second set of values has scattering in proportion to the density of states, which in doped crystals missed measurements by more, nearly always falling short, and sometimes had the wrong sign.", "The highest power factor is sought among the dopings of 10¹⁷ to 10²¹ per cm³ that give the coefficient the carriers' own sign, and leave the Fermi level within 0.5 eV of the gap.", "Doping only moves the Fermi level in the static crystal's bands, which is crude at 10²¹ per cm³. Phonon drag and polarons are left out, and whether the crystal can be so doped or so heated isn't calculated."], "caution": "Some of these results are doubtful; see the notes after them.", "structure": {"cell": {"a": 11.305, "b": 3.684, "c": 11.521, "beta": 108.84}, "sites": [["Bi", "2e", 0.1751, 0.25, 0.0098], ["As", "2e", 0.3634, 0.25, 0.4468], ["As", "2e", 0.6052, 0.25, 0.1347], ["As", "2e", 0.9177, 0.25, 0.6611], ["S", "2e", 0.1402, 0.25, 0.4805], ["S", "2e", 0.2471, 0.25, 0.8016], ["S", "2e", 0.5612, 0.25, 0.4012], ["S", "2e", 0.603, 0.25, 0.9392], ["S", "2e", 0.7458, 0.25, 0.7227], ["S", "2e", 0.9775, 0.25, 0.1246]], "relaxed_in": "r²SCAN+rVV10", "starting_structure": "a calculated one from the Alexandria database"}, "values": {"net_doping_per_cm3": [1e+18, 1e+19, 1e+20, 1e+21], "seebeck_coefficient_microvolt_per_K": {"300 K": [-493, -298, -115, -35], "600 K": [-566, -368, -175, -58], "900 K": [-608, -416, -222, -79]}, "seebeck_coefficient_with_scattering_by_density_of_states_microvolt_per_K": {"300 K": [-435, -244, -92, 20], "600 K": [-530, -334, -148, 11], "900 K": [-574, -378, -184, -8]}, "seebeck_coefficient_by_axis_microvolt_per_K": {"best conducting": {"300 K": [-505, -309, -125, -29], "600 K": [-577, -379, -185, -49], "900 K": [-616, -422, -227, -71]}, "second": {"300 K": [-466, -269, -82, -53], "600 K": [-528, -330, -134, -89], "900 K": [-574, -381, -190, -100]}, "third": {"300 K": [-483, -289, -108, -129], "600 K": [-556, -358, -166, -164], "900 K": [-593, -441, -257, -167]}}, "conductivity_over_relaxation_time_1e18_per_ohm_m_s": {"300 K": [0.065, 0.64, 5.4, 27], "600 K": [0.049, 0.49, 4.4, 25], "900 K": [0.04, 0.4, 3.7, 23]}, "conductivity_over_relaxation_time_by_axis_1e18_per_ohm_m_s": {"best conducting": {"300 K": [0.13, 1.3, 12, 69], "600 K": [0.11, 1.1, 10, 64], "900 K": [0.096, 0.94, 9.0, 57]}, "second": {"300 K": [0.055, 0.52, 3.7, 10], "600 K": [0.032, 0.31, 2.5, 9.5], "900 K": [0.022, 0.21, 1.8, 9.2]}, "third": {"300 K": [0.0053, 0.052, 0.43, 2.3], "600 K": [0.0037, 0.036, 0.32, 2.8], "900 K": [0.0031, 0.03, 0.28, 2.9]}}, "undoped_seebeck_coefficient_microvolt_per_K": {"600 K": -438, "900 K": -308}, "undoped_seebeck_coefficient_with_scattering_by_density_of_states_microvolt_per_K": {"600 K": -827, "900 K": -578}, "undoped_seebeck_coefficient_by_axis_microvolt_per_K": {"best conducting": {"600 K": -576, "900 K": -409}, "second": {"600 K": -367, "900 K": -207}, "third": {"600 K": 525, "900 K": 372}}, "undoped_conductivity_over_relaxation_time_1e18_per_ohm_m_s": {"600 K": 5.1e-05, "900 K": 0.0046}, "undoped_conductivity_over_relaxation_time_by_axis_1e18_per_ohm_m_s": {"best conducting": {"600 K": 0.00011, "900 K": 0.01}, "second": {"600 K": 3.2e-05, "900 K": 0.0025}, "third": {"600 K": 1.3e-05, "900 K": 0.0011}}, "undoped_carriers_of_each_sign_per_cm3": {"600 K": 720000000000000.0, "900 K": 8.1e+16}, "fermi_level_above_the_conduction_band_bottom_eV": {"300 K": [-0.08, -0.02, 0.06, 0.33], "600 K": [-0.23, -0.11, 0.03, 0.3], "900 K": [-0.39, -0.21, -0.02, 0.27]}, "conductivity_mass_in_electron_masses": {"300 K": [0.43, 0.44, 0.52, 1.0], "600 K": [0.57, 0.58, 0.64, 1.1], "900 K": [0.71, 0.71, 0.76, 1.2]}, "seebeck_mass_in_electron_masses": {"300 K": [1.0, 1.0, 0.92, 1.2], "600 K": [0.88, 0.87, 0.83, 0.98], "900 K": [0.85, 0.84, 0.83, 0.91]}, "highest_power_factor_over_relaxation_time_1e10_W_per_m_K2_s": {"300 K": 8.3, "600 K": 13, "900 K": 19}, "doping_at_that_power_factor_per_cm3": {"300 K": 5e+19, "600 K": 9e+19, "900 K": 2e+20}, "seebeck_coefficient_at_that_power_factor_microvolt_per_K": {"300 K": -171, "600 K": -181, "900 K": -174}, "gap_of_these_bands_eV": 1.26}, "ground_state": {"method": "r²SCAN+rVV10", "program": "dft", "energy_above_hull_meV_per_atom": 59, "magnetic_order": "none"}, "notes_on_the_results": {"notes": ["The bands are r²SCAN's, corrected by a fit to HSE06's own levels at 36 k-points. Near the edges the fit misses a point that is left out of it by about 4 meV, on average.", "The bands have a gap of 1.26 eV, against a gap of 0.90 eV in r²SCAN with spin–orbit coupling.", "Within 0.3 eV of their bottom, the conduction bands have minima at a point near k = (0.22, 0, −0.08) (2 valleys) and at Γ (one valley, 0.20 eV higher). Here k is in the reciprocal axes of the conventional cell. Valleys with a barrier of under 15 meV between them count as one. Where two bands cross, the interpolation can make the crossing look like a valley.", "The sums count the calculated bands' states within 1.2 eV of the band edges, with BoltzTraP2's limit on the Fermi function's argument (fd._FD_XMAX) set to 60. For the second set, our script finds the mean squared velocity at each energy in bins of 0.005 meV, on up to eight randomly shifted k-meshes.", "BoltzTraP2 interpolated the bands from 593 k-points that symmetry leaves distinct, and misses further points near the edges by about 1 meV. The crystal's lattice planes lie up to 10.9 Å apart, so each k-point near a band edge was put on a line of 12 across the zone, at right angles to those planes. As a check, the sums were repeated with lines of half as many, and with a Fourier series that is smoother from one line to the next, each time with other random shifts. That changes the given tables of Seebeck coefficients and conductivities by 1% or less, with a coefficient's size taken as at least 86 μV/K and at most 500.", "The undoped values hang on the gap, and the coefficient above all on the assumption that electrons and holes have the same relaxation time. At 600 and 900 K they hold only for a perfect crystal, since a real one's defects can outnumber so few carriers. At 300 K so few carriers cross the gap that they aren't given.", "The values without an axis are for grains of all orientations side by side. In so low a symmetry the axes are the conductivity's principal ones, which are found anew at each doping and temperature. It can conduct under 5% as well along the third as it does at best, so the coefficient there is of little use, and a few carriers of the other sign can set it.", "The remaining notes are on the crystal's structure and ground state.", "Spin–orbit coupling narrows the gap in r²SCAN+rVV10 little, if at all. In our tests on such compounds of Pb, Bi or Po, that gap was typically 20 to 30% narrower than HSE06's, which may itself be too wide."]}, "run_times": {"this_property": ["r²SCAN single point (20 atoms, 24 k-points): 9 s on 4 vCPUs (AMD EPYC).", "r²SCAN single point (20 atoms, 90 k-points): 8 s on 16 vCPUs (AMD EPYC).", "r²SCAN single point with band energies, 2 runs (20 atoms, 24 k-points): 8 s (bands at 20 k-points) and 13 s (bands at 59 k-points) on 16 vCPUs (AMD EPYC).", "r²SCAN+SOC single point with band energies, 9 runs (20 atoms, 24 k-points): from 16 s (bands at 8 k-points) to 60 s (bands at 69 k-points) on 16 vCPUs (AMD EPYC), summing to 6.6 min.", "Gaussian-process model of a hybrid's correction to the bands, 3 runs: 2 to 3 s each on 4 vCPUs (Intel Xeon), summing to 8 s.", "HSE06+SOC single point with band energies, 5 runs (20 atoms, 15 k-points, bands at 6 k-points, light settings): 78 to 91 s each on 32 vCPUs (AMD EPYC), summing to 6.9 min.", "r²SCAN+SOC single point with band energies, 3 runs (20 atoms, 24 k-points): from 62 s to 1.9 min (both of those: bands at 72 k-points) on 16 vCPUs (Intel Xeon), summing to 4.1 min.", "BoltzTraP2, band interpolation and Boltzmann transport, 3 runs (20 atoms, 13 bands): from 9 s to 11 s (both of those: 593 irreducible k-points) on 4 vCPUs (AMD EPYC), summing to 30 s.", "BoltzTraP2, band interpolation and search for valleys (20 atoms, 13 bands, 384 irreducible k-points): 3 s on 4 vCPUs (AMD EPYC).", "Together these used 6.7 vCPU-hours."]}}